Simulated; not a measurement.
{"title": "A matched pair for the selective deposition of HfO₂: HfCp(NMe₂)₃, with Si(nPr)(OMe)₃ as the inhibitor, on Cu(111) and on HfO₂", "precursor": "HfCp(NMe₂)₃ [(cyclopentadienyl)tris(dimethylamido)hafnium]", "inhibitor": "Si(nPr)(OMe)₃ [trimethoxy(propyl)silane]", "co-reactant": "H₂O [water]", "series": ["Selective deposition: each precursor, after Si(nPr)(OMe)₃ [trimethoxy(propyl)silane], on two surfaces. The first is bare Cu(111), and the second is amorphous HfO₂ with 6.7 OH per nm²", "Selective deposition: HfCp(NMe₂)₃ [(cyclopentadienyl)tris(dimethylamido)hafnium], after each inhibitor, on two surfaces. The first is bare Cu(111), and the second is amorphous HfO₂ with 6.7 OH per nm²"], "method": "Plane-wave PAW DFT, on periodic slabs. Learned potentials quenched any glass and proposed the poses and paths, and r²SCAN+rVV10 refined the lowest, so it gives the structures, bond lengths and charges. The other functionals' energies are single points on those structures, with hybrids only where the slab has a gap. A lower pose or path may exist, and only a few sorts of first reaction were searched. On a layer those were up to three sorts at what is left of the surface, and one attack on the inhibitor.", "known_errors": "Such calculations failed our test of whether they predict a measured selectivity. A kinetic rule, which we fixed beforehand, turned their energies into a call of growth on one surface, on the other, or with no selectivity. It was right for 22 of 50 published cases (44%), where always saying “no selectivity” is right for 25. Of the 25 selective cases it got 6 and had 3 backwards, and it called 9 of the other 25 selective. Where all the functionals agreed it was right for 19 of 38. On 24 further cases it got 11, as does that same guess. This tests the slabs, the energies and that rule together, and says nothing of any one energy's accuracy. The simpler comparisons of rates that are given here weren't tested themselves, and neither they nor the methods' agreement should be read as a forecast of whether or where a film grows. Each surface is one small, ideal patch, which is taken to stay as it is. A rate is that of the most reactive site that was found, however scarce, so a face with few such sites can seem as reactive as one with many. Steps, grain boundaries, dirt, later reactions, the precursor's decomposition in the gas and the growth of nuclei are left out, so a ratio of first steps' rates isn't a film's selectivity. This method's transition states missed our check against measurements: r²SCAN+rVV10 put 18 of 19, mostly of small molecules on silicon and metals, lower against the gas than experiments do, and was off by 0.38 eV on average (76% of their mean size, or 3.7 decades in a rate at 250 °C), and rev-vdW-DF2 by 0.30 eV (59%). A second check judged r²SCAN+rVV10's mean errors by pass marks that we fixed beforehand. Its measurements are mostly of small molecules, and its desorptions mostly of weakly bound ones, near 200 K. The 55 free-energy barriers to desorption from metals were 22% off, mostly too high, which passes, but is no better than guessing one value for all (rev-vdW-DF2 was 30% off, mostly too low, and misses). Without Au and Ag r²SCAN+rVV10's error is 32%, which would miss. The 31 on bare oxides and graphite were 18% off, which passes (rev-vdW-DF2 was 29% off, and misses). The 20 prefactors of desorption were 1.5 decades off, mostly too high, which only just passes, but is no better than guessing one value for all. The 16 free-energy barriers to a first reaction on metals were 26% off, mostly too low, which misses (rev-vdW-DF2 was 26% off, mostly too low, and misses). The 14 free-energy barriers to a layer's decomposition on metals were 51% off, mostly too high, which misses, and is no better than guessing one value for all (rev-vdW-DF2 was 50% off, and misses). The worst was four times too high, in a perfect layer that left its fragments no free site, and 3 more layers gave no value. The 10 chances that a precursor reacts at a collision were 4.2 decades off, too high in 8, which misses, and is no better than guessing one value for all (rev-vdW-DF2 was 4.0 decades off, too high in 8, and misses). About half of those references are our estimates from the dose that saturates a face, whereas the calculation is for its best site. The 12 chances that H₂ or CH₄ reacts at a collision with a metal were 1.6 decades off, too high in 12, which passes (rev-vdW-DF2 was 1.0 decades off, too high in 10, and passes). The 43 full layers' densities were 27% off, which misses. On metals the outcome was right for 42 of 43 molecules that react on heating, and 18 of 27 that leave whole, which misses. Another 5 of its slowest cases hadn't ended. No rate was checked for a precursor of Mo, Ru or Hf, on a native oxide, or for any precursor on a layer.", "definitions": "Energies are electronic ones, in eV, with no zero-point term. A binding energy, a top and a reaction energy count from the surface and the molecule apart, and are negative where they lie lower. A reaction's top is its highest saddle, or what stands in for one, and its products may lie higher still. Its barrier is that top above the whole molecule's bound state, as it's given. No barrier was searched between that state and the gas or a path's start, so the desorption barrier is taken as the binding's size. A reaction's values are those of the site where its path was followed, and its product may lie lower at another. A table of the fastest reaction's rates takes each method's own fastest at each temperature. But on a layer each reaction's way in from the gas was followed too, and gives the top where it's the harder step. A layer's loss counts from the intact layer, with any co-reactant apart. It's that of one of the better-held molecules, so a weaker one may go sooner, and the last ones later. A method that has no value for it is given r²SCAN+rVV10's in the fates. Those and the uptakes are a freshly dosed layer's, before any co-reactant. A star marks what is bound to the surface, and ·H a molecule or ligand that has taken up a hydrogen.", "rates": {"about": "Rates are by transition-state theory, from each named method's energies on r²SCAN+rVV10's structures, with a value for each temperature. The spread is the range of the methods' logarithms. rev-vdW-DF2 and optB88-vdW are close kin, so their agreement shows little. Gases are ideal, with their translation, rigid rotation, symmetry number and spin. Calculated vibrations are r²SCAN+rVV10's harmonic ones, of the whole molecule and of the surface's light atoms that it engages. A small imaginary one counts as real, and any under 50 cm⁻¹ is raised to that. Estimated vibrations come from a rule of ours, which turns a gas's rigid motions into soft vibrations and is fitted to calculated ones, so their prefactors are only typical ones. On 919 calculated states, most of them outside that fit, it misses the free energy's thermal part by 12% on average (about 13-fold in a rate at 280 °C), and by far more with bulky ligands, so it's shifted to match a like calculated state where there is one. For a bulky precursor that is bonded or reacting on an insulator's layer, that shift instead comes from fits of ours to how tightly its structure is held, made on about 4,000 calculated states. With each face left out in turn, they miss those states' thermal part by 5% on average (about threefold in a rate at 250 °C). They're less sure in the most crowded states, and at a top that is no saddle. Every site is taken to cover 0.2 nm², to match the calculated one, to ignore its neighbours and to trap each molecule that strikes it while it's empty. Desorption follows from that by detailed balance. “At once” marks a constant over kT/h, about 10¹³ s⁻¹, where this theory fails and no spread is given. A reaction's rate is how fast an unreacted site is converted for good, if that were its only reaction. A product can fall back until its by-product leaves, or until a further step uses it up, which is assumed to take a second. Only the time that a site spends unreacted is counted, so a rate can exceed that step's. A layer's group that leaves as a molecule counts as lost only once it's in the gas. An H atom that splits off an arriving molecule on a metal is assumed not to return. The rate includes the wait for a molecule, so it can't exceed the collisions, and methods that all reach that limit may still differ on the barrier. Tunnelling, other conformers and a weakly bound molecule's free gliding are left out, so the spread isn't the whole error. These are single steps on an ideal face, and not rates of growth.", "celsius": [150, 250, 350], "pressures_Pa": {"precursor": 10, "inhibitor": 100, "co-reactant": 100}}, "surfaces": {"Cu(111)": {"is": "bare Cu(111)", "work_function_eV": {"r²SCAN+rVV10": 4.93}}, "HfO₂": {"is": "amorphous HfO₂ with 6.7 OH per nm²", "note": "This is one patch of 1.2 nm² of one glass, whose sites differ from each other and from other patches'.", "slab's_band_edges_from_the_vacuum_eV": {"r²SCAN+rVV10": {"highest_filled": -5.69, "lowest_empty": -1.4}, "HSE06-D3(BJ)": {"highest_filled": -6.39, "lowest_empty": -1.07}}}}, "precursor_on_the_clean_surfaces": {"Cu(111)": {"cell": "0.88 nm², 64 atoms before the gas, 4×4 k-points and 510 eV", "doubts": ["Some of these results are doubtful; see the notes after them."], "whole_molecule": {"held_by": "3 bonds between its N and the face's Cu and 3 bonds between its Hf and the face's Cu", "shortest_distances_Å": {"its N to the face's Cu": 2.24, "its Hf to the face's Cu": 3.09}, "its_most_stretched_bond": "Hf–N, by 4%", "bader_charge_of_the_bound_molecule_e": 0.0, "binding_energy_eV": {"r²SCAN+rVV10": -1.37, "rev-vdW-DF2": -0.8, "optB88-vdW": -1.01, "spread": "0.57 eV (42%)"}, "vibrations": "calculated", "desorption": {"log10_prefactor_per_second_at_250_C": 21.4, "log10_rate_constant_per_second": {"r²SCAN+rVV10": [5.9, 8.9, 10.8], "rev-vdW-DF2": [12.6, "at once", "at once"], "optB88-vdW": [10.1, 12.3, "at once"], "spread": [6.7, null, null]}}}, "fastest_reaction_by_r²SCAN+rVV10_at_250_C": {"equation": "HfCp(NMe₂)₃ → C₁₁H₂₂HfN₃* + H*, by C–H scission", "doubts": ["Some of these results are doubtful; see the notes after them."], "sort": "scission of one of its C–H bonds", "lengths_at_its_top_Å": {"C–H, parting": 1.83}, "bader_charge_of_the_gas's_atoms_at_its_end_e": 0.03, "reaction_energy_eV": {"r²SCAN+rVV10": -0.87, "rev-vdW-DF2": -0.5, "optB88-vdW": -0.7, "spread": "0.37 eV (43%)"}, "vibrations": "calculated", "log10_prefactor_per_second_at_250_C": 15.0, "notes_on_the_results": {"doubts": ["By r²SCAN+rVV10 at 250 °C its H could return within a second, so its rate holds only if that H is carried off."]}}, "other_reactions": [{"equation": "HfCp(NMe₂)₃ → Hf(C₅H₅)(NMe₂)₂* + NMe₂*", "doubts": ["Some of these results are doubtful; see the notes after them."], "r²SCAN+rVV10": {"reaction_energy_eV": -1.3}, "notes_on_the_results": {"doubts": ["At 250 °C its product mostly falls back.", "On its path the molecule comes near its periodic image, so the values include that contact."]}}, {"equation": "HfCp(NMe₂)₃ → Hf(NMe₂)₃* + C₅H₅*", "doubts": ["Some of these results are doubtful; see the notes after them."], "r²SCAN+rVV10": {"reaction_energy_eV": -1.75}, "notes_on_the_results": {"doubts": ["Another proposed path, which might be lower, came to nothing in DFT.", "On its path the molecule comes near its periodic image, so the values include that contact.", "Its reaction energy is that of a lower form of the product, to which no way was calculated."]}}], "notes_on_the_results": {"doubts": ["The bound molecule comes within 2.3 Å of its periodic image, so its energy includes that contact."]}}, "HfO₂": {"cell": "1.19 nm², 105 atoms before the gas, 1×1 k-points and 540 eV", "doubts": ["Some of these results are doubtful; see the notes after them."], "whole_molecule": {"held_by": "1 bond between its Hf and the face's O, 1 bond between its N and the face's Hf and 1 hydrogen bond between its N and the face's H", "shortest_distances_Å": {"its Hf to the face's O": 2.12, "its N to the face's Hf": 2.43, "its N to the face's H": 1.7}, "its_most_stretched_bond": "Hf–N, by 14%", "bader_charge_of_the_bound_molecule_e": 0.07, "binding_energy_eV": {"r²SCAN+rVV10": -1.75, "rev-vdW-DF2": -1.42, "optB88-vdW": -1.76, "HSE06-D3(BJ)": -1.78, "ωB97M-V": -1.88, "spread": "0.46 eV (26%)"}, "vibrations": "calculated"}, "fastest_reaction_by_r²SCAN+rVV10_at_250_C": {"equation": "O–H* + HfCp(NMe₂)₃ → O–Hf(C₅H₅)(NMe₂)₂* + HNMe₂", "doubts": ["Some of these results are doubtful; see the notes after them."], "sort": "exchange of its NMe₂ with the face's O–H", "lengths_at_its_top_Å": {"O–H, parting": 1.12, "H–N, forming": 1.45, "Hf–O, forming": 2.11}, "reaction_energy_with_the_by_product_in_the_gas_eV": {"r²SCAN+rVV10": -1.68, "rev-vdW-DF2": -1.4, "optB88-vdW": -1.63, "HSE06-D3(BJ)": -1.87, "ωB97M-V": -1.83, "spread": "0.47 eV (28%)"}, "the_same_with_the_product_settled_to_a_lower_form_which_the_rates_do_not_use_eV": {"r²SCAN+rVV10": -1.89, "rev-vdW-DF2": -1.62, "optB88-vdW": -1.85, "HSE06-D3(BJ)": -2.09, "ωB97M-V": -2.02, "spread": "0.47 eV (25%)"}, "desorption_barrier_of_the_by_product_eV": {"r²SCAN+rVV10": 0.79, "rev-vdW-DF2": 0.63, "optB88-vdW": 0.79, "HSE06-D3(BJ)": 0.6, "ωB97M-V": 0.87, "spread": "0.27 eV (34%)"}, "vibrations": "calculated", "log10_prefactor_per_second_at_250_C": 12.5, "notes_on_the_results": {"doubts": ["Another proposed path, which might be lower, came to nothing in DFT."]}}, "other_reactions": [{"equation": "HfCp(NMe₂)₃ → Hf(C₅H₅)(NMe₂)₂* + NMe₂*", "doubts": ["Some of these results are doubtful; see the notes after them."], "r²SCAN+rVV10": {"reaction_energy_eV": -1.46}, "notes_on_the_results": {"doubts": ["No barrier was found.", "At 250 °C its product mostly falls back.", "Its path starts from a shallow minimum 1.08 eV above the bound molecule in r²SCAN+rVV10, so a molecule that has settled needs at least that much.", "On its path the molecule comes near its periodic image, so the values include that contact.", "Its reaction energy is that of a lower form of the product, to which no way was calculated."]}}, {"equation": "O–H* + HfCp(NMe₂)₃ → O–Hf(NMe₂)₃* + CpH", "doubts": ["Some of these results are doubtful; see the notes after them."], "r²SCAN+rVV10": {"reaction_energy_with_the_by_product_in_the_gas_eV": -0.36, "the_same_with_the_product_settled_to_a_lower_form_which_the_rates_do_not_use_eV": -1.19}, "notes_on_the_results": {"doubts": ["On its path the molecule comes near its periodic image, so the values include that contact."]}}], "notes_on_the_results": {"doubts": ["The face has rearranged under the bound molecule, in that 1 of its Hf–O bonds parted. The binding includes that, and no barrier to it was searched for."]}}}, "inhibitor_on_the_clean_surfaces": {"Cu(111)": {"cell": "1.48 nm², 108 atoms before the gas, 3×3 k-points and 540 eV", "whole_molecule": {"held_by": "no bond or hydrogen bond, going by distances", "shortest_distances_Å": {"its O to the face's Cu": 2.24}, "bader_charge_of_the_bound_molecule_e": -0.05, "binding_energy_eV": {"r²SCAN+rVV10": -1.28, "rev-vdW-DF2": -0.89, "optB88-vdW": -1.09, "spread": "0.39 eV (30%)"}, "vibrations": "calculated", "desorption": {"log10_prefactor_per_second_at_250_C": 18.7, "log10_rate_constant_per_second": {"r²SCAN+rVV10": [4.3, 7.1, 8.9], "rev-vdW-DF2": [9.0, 10.9, 12.1], "optB88-vdW": [6.6, 8.9, 10.5], "spread": [4.7, 3.8, 3.2]}}}, "fastest_reaction_by_r²SCAN+rVV10_at_250_C": {"equation": "Si(nPr)(OMe)₃ → C₆H₁₅O₃Si* + H*, by C–H scission", "doubts": ["Some of these results are doubtful; see the notes after them."], "sort": "scission of one of its C–H bonds", "lengths_at_its_top_Å": {"C–H, parting": 1.71}, "bader_charge_of_the_gas's_atoms_at_its_end_e": -0.66, "reaction_energy_eV": {"r²SCAN+rVV10": -0.72, "rev-vdW-DF2": -0.12, "optB88-vdW": -0.22, "spread": "0.60 eV (83%)"}, "vibrations": "calculated and estimated", "log10_prefactor_per_second_at_250_C": 12.2, "notes_on_the_results": {"doubts": ["By r²SCAN+rVV10 at 250 °C its H could return within a second, so its rate holds only if that H is carried off.", "Its reaction energy is that of a lower form of the product, to which no way was calculated."]}}, "other_reactions": [{"equation": "Si(nPr)(OMe)₃ → Si(nPr)(OMe)₂* + OMe*", "doubts": ["Some of these results are doubtful; see the notes after them."], "r²SCAN+rVV10": {"reaction_energy_eV": -0.55}, "notes_on_the_results": {"doubts": ["At 250 °C its product mostly falls back.", "Its reaction energy is that of a lower form of the product, to which no way was calculated."]}}]}, "HfO₂": {"cell": "1.19 nm², 105 atoms before the gas, 1×1 k-points and 540 eV", "whole_molecule": {"held_by": "1 bond between its O and the face's Hf and 1 hydrogen bond between its O and the face's H", "shortest_distances_Å": {"its O to the face's Hf": 2.37, "its O to the face's H": 1.99}, "bader_charge_of_the_bound_molecule_e": 0.01, "binding_energy_eV": {"r²SCAN+rVV10": -1.54, "rev-vdW-DF2": -1.2, "optB88-vdW": -1.58, "HSE06-D3(BJ)": -1.63, "ωB97M-V": -1.67, "spread": "0.47 eV (31%)"}, "vibrations": "calculated", "desorption": {"log10_prefactor_per_second_at_250_C": 20.7, "log10_rate_constant_per_second": {"r²SCAN+rVV10": [3.7, 7.0, 9.2], "rev-vdW-DF2": [7.8, 10.3, 12.0], "optB88-vdW": [3.3, 6.7, 8.9], "HSE06-D3(BJ)": [2.7, 6.2, 8.5], "ωB97M-V": [2.2, 5.7, 8.1], "spread": [5.6, 4.6, 3.9]}}}, "fastest_reaction_by_r²SCAN+rVV10_at_250_C": {"equation": "O–H* + Si(nPr)(OMe)₃ → O–Si(nPr)(OMe)₂* + MeOH", "sort": "exchange of its OMe with the face's O–H", "lengths_at_its_top_Å": {"O–H, parting": 1.24, "Si–O, parting": 1.88, "H–O, forming": 1.19, "Si–O, forming": 1.64}, "reaction_energy_with_the_by_product_in_the_gas_eV": {"r²SCAN+rVV10": -0.8, "rev-vdW-DF2": -0.69, "optB88-vdW": -0.84, "HSE06-D3(BJ)": -0.94, "ωB97M-V": -0.83, "spread": "0.25 eV (31%)"}, "the_same_with_the_product_settled_to_a_lower_form_which_the_rates_do_not_use_eV": {"r²SCAN+rVV10": -1.09, "rev-vdW-DF2": -0.87, "optB88-vdW": -1.13, "HSE06-D3(BJ)": -1.22, "ωB97M-V": -1.2, "spread": "0.35 eV (32%)"}, "desorption_barrier_of_the_by_product_eV": {"r²SCAN+rVV10": 1.14, "rev-vdW-DF2": 1.02, "optB88-vdW": 1.12, "HSE06-D3(BJ)": 1.05, "ωB97M-V": 1.12, "spread": "0.12 eV (11%)"}, "vibrations": "calculated", "log10_prefactor_per_second_at_250_C": 10.9}, "other_reactions": [{"equation": "Si(nPr)(OMe)₃ → Si(nPr)(OMe)₂* + OMe*, with further changes of bonds", "r²SCAN+rVV10": {"reaction_energy_eV": -1.93}, "notes_on_the_results": {"doubts": ["At 250 °C its product mostly falls back.", "Bonds other than its own changed too, and the energies include that.", "A path with a saddle 0.19 eV lower was passed over, for its poorer product or its other stages."]}}]}}, "inhibitor_layers": {"Cu(111)": {"form": "a layer of SiC₆H₁₅O₃ from Si(nPr)(OMe)₃, held by C–Cu and O–Cu bonds (Si(nPr)(OMe)₃ → SiC₆H₁₅O₃* + ½ H₂)", "molecules_in_the_cell": 3, "molecules_per_nm2": 2.0, "height_Å": 6.2, "bonds_to_the_face": {"C–Cu": {"for_each_molecule": 1.0, "mean_Å": 2.05}}, "share_of_the_face_hidden_from_above": 0.94, "widest_opening_from_above_Å": 1.5, "widest_opening_with_one_missing_Å": 4.8, "energy_of_adding_the_first_eV": {"r²SCAN+rVV10": -0.35, "rev-vdW-DF2": 0.07, "optB88-vdW": -0.09, "spread": "0.42 eV (120%)"}, "notes_on_the_results": {"doubts": ["By r²SCAN+rVV10 this form wouldn't be taken up in 100 s at 100 Pa and then stay for a second, between 100 and 300 °C, so the layer may not form.", "At 200 °C, with the inhibitor at 100 Pa and what it gives off at 0.1 Pa, this layer's free energy is about 1.4 eV a cell above that of the clean face, by r²SCAN+rVV10 and a lone molecule's thermal terms. So it would fill only with more of the inhibitor, or less of that gas."]}}, "HfO₂": {"form": "a layer of SiC₅H₁₃O₂ from Si(nPr)(OMe)₃, held by Si–O bonds, in place of some of the face's H (Si(nPr)(OMe)₃ + H* → SiC₅H₁₃O₂* + CH₄O)", "molecules_in_the_cell": 3, "molecules_per_nm2": 2.5, "height_Å": 4.5, "bonds_to_the_face": {"Si–O": {"for_each_molecule": 1.0, "mean_Å": 1.61}, "O–Hf": {"for_each_molecule": 0.7, "mean_Å": 2.52}}, "hydrogen_bonds": {"the face's O–H to its O": {"for_each_molecule": 0.7, "mean_Å": 1.82}}, "share_of_the_face_hidden_from_above": 0.96, "widest_opening_from_above_Å": 1.4, "widest_opening_with_one_missing_Å": 4.1, "face's_protons_left_in_the_cell": {"O–H": 5}, "energy_of_adding_the_first_eV": {"r²SCAN+rVV10": -1.0, "rev-vdW-DF2": -0.85, "optB88-vdW": -1.1, "HSE06-D3(BJ)": -1.19, "ωB97M-V": -1.07, "spread": "0.34 eV (34%)"}, "loss_by_heat": {"equation": "C₅H₁₃O₃Si* + H* → C₅H₁₄O₃Si", "doubts": ["Some of these results are doubtful; see the notes after them."], "note": "In r²SCAN+rVV10 its top is crossed far faster than this, and the rate is set by the escape of what leaves.", "reaction_energy_with_the_by_product_adsorbed_eV": {"r²SCAN+rVV10": 1.12, "rev-vdW-DF2": 0.99, "optB88-vdW": 1.06, "HSE06-D3(BJ)": 1.07, "ωB97M-V": 1.21, "spread": "0.22 eV (20%)"}, "reaction_energy_with_the_by_product_in_the_gas_eV": {"r²SCAN+rVV10": 2.25, "rev-vdW-DF2": 1.91, "optB88-vdW": 2.3, "HSE06-D3(BJ)": 2.2, "ωB97M-V": 2.36, "spread": "0.45 eV (20%)"}, "vibrations": "calculated", "log10_rate_per_molecule_per_second": {"r²SCAN+rVV10": [-3.9, 1.1, 4.4], "rev-vdW-DF2": [0.2, 4.3, 6.5], "optB88-vdW": [-4.5, 0.5, 3.9], "HSE06-D3(BJ)": [-3.2, 1.6, 4.8], "ωB97M-V": [-5.2, 0.0, 3.4], "spread": [5.4, 4.3, 3.1]}, "notes_on_the_results": {"doubts": ["A stretch of its way has no located saddle, and a higher one may lie there.", "The layer is crowded, in that its weakest molecule gains 0.5 eV less than a lone one in r²SCAN+rVV10. Any one molecule's loss can relieve that, so a fast loss may only thin the layer."]}}, "loss_by_H₂O": {"equation": "C₅H₁₃O₃Si* + H₂O → C₅H₁₄O₃Si + OH*", "doubts": ["Some of these results are doubtful; see the notes after them."], "reaction_energy_with_the_by_product_in_the_gas_eV": {"r²SCAN+rVV10": 0.92, "rev-vdW-DF2": 0.76, "optB88-vdW": 1.06, "HSE06-D3(BJ)": 0.99, "ωB97M-V": 1.02, "spread": "0.30 eV (33%)"}, "vibrations": "calculated", "log10_rate_per_molecule_per_second": {"r²SCAN+rVV10": [-0.5, -0.1, 0.2], "rev-vdW-DF2": [-1.5, -0.9, -0.6], "optB88-vdW": [-1.6, -0.5, -0.2], "HSE06-D3(BJ)": [-1.9, -1.3, -0.9], "ωB97M-V": [-1.8, -1.2, -0.7], "spread": [1.4, 1.2, 1.1]}, "notes_on_the_results": {"doubts": ["The layer is crowded, in that its weakest molecule gains 0.5 eV less than a lone one in r²SCAN+rVV10. Any one molecule's loss can relieve that, so a fast loss may only thin the layer."]}}}}, "precursor_on_a_full_layer": {"Cu(111)": "It wasn't calculated, since this layer isn't shown to stay at any of these temperatures, by any of the methods.", "HfO₂": {"note": "These take the layer as given, though r²SCAN+rVV10 doesn't show it to stay at 250 or 350 °C.", "cell": "1.19 nm², with 165 atoms in the slab and its layer, 1×1 k-points and a cutoff of 540 eV", "not_searched": ["The clean face's reaction O–H* + HfCp(NMe₂)₃ → O–Hf(NMe₂)₃* + CpH wasn't searched here.", "The clean face's reaction HfCp(NMe₂)₃ → Hf(C₅H₅)(NMe₂)₂* + NMe₂* wasn't searched here."], "whole_molecule": {"held_by": "no bond or hydrogen bond, going by distances", "shortest_distances_Å": {"its H to an inhibitor's H": 2.12}, "height_of_its_Hf_above_the_undisturbed_layer's_highest_heavy_atom_Å": 2.3, "bader_charge_of_the_bound_molecule_e": 0.0, "binding_energy_eV": {"r²SCAN+rVV10": -0.72, "rev-vdW-DF2": -0.61, "optB88-vdW": -0.93, "HSE06-D3(BJ)": -0.73, "ωB97M-V": -0.82, "spread": "0.32 eV (44%)"}, "vibrations": "estimated", "desorption": {"log10_rate_constant_per_second": {"r²SCAN+rVV10": [11.9, "at once", "at once"], "rev-vdW-DF2": ["at once", "at once", "at once"], "optB88-vdW": [9.4, 11.3, 12.5], "HSE06-D3(BJ)": [11.7, "at once", "at once"], "ωB97M-V": [10.6, 12.3, "at once"]}}}}}, "precursor_on_a_layer_with_one_molecule_missing": {"Cu(111)": "It wasn't calculated, since this layer isn't shown to stay at any of these temperatures, by any of the methods.", "HfO₂": {"note": "These take the layer as given, though r²SCAN+rVV10 doesn't show it to stay at 250 or 350 °C.", "cell": "1.19 nm², with 145 atoms in the slab and its layer, 1×1 k-points and a cutoff of 540 eV", "not_searched": ["The clean face's reaction O–H* + HfCp(NMe₂)₃ → O–Hf(NMe₂)₃* + CpH wasn't searched here.", "The clean face's reaction HfCp(NMe₂)₃ → Hf(C₅H₅)(NMe₂)₂* + NMe₂* wasn't searched here."], "whole_molecule": {"held_by": "no bond or hydrogen bond, going by distances", "shortest_distances_Å": {"its C to an inhibitor's H": 2.66}, "height_of_its_Hf_above_the_undisturbed_layer's_highest_heavy_atom_Å": 0.8, "bader_charge_of_the_bound_molecule_e": 0.02, "binding_energy_eV": {"r²SCAN+rVV10": -1.06, "rev-vdW-DF2": -0.92, "optB88-vdW": -1.33, "HSE06-D3(BJ)": -1.13, "ωB97M-V": -1.18, "spread": "0.41 eV (39%)"}, "vibrations": "estimated", "desorption": {"log10_prefactor_per_second_at_250_C": 19.1, "log10_rate_constant_per_second": {"r²SCAN+rVV10": [7.8, 10.0, 11.4], "rev-vdW-DF2": [9.4, 11.3, 12.5], "optB88-vdW": [4.6, 7.4, 9.2], "HSE06-D3(BJ)": [6.9, 9.3, 10.8], "ωB97M-V": [6.3, 8.8, 10.4], "spread": [4.8, 3.9, 3.3]}}}, "fastest_reaction_by_r²SCAN+rVV10_at_250_C": {"equation": "O–H* + HfCp(NMe₂)₃ → O–Hf(C₅H₅)(NMe₂)₂* + HNMe₂", "doubts": ["Some of these results are doubtful; see the notes after them."], "sort": "exchange of its NMe₂ with the face's O–H", "lengths_at_its_top_Å": {"O–H, parting": 1.0, "H–N, forming": 1.72, "Hf–O, forming": 2.65}, "reaction_energy_with_the_by_product_in_the_gas_eV": {"r²SCAN+rVV10": -0.33, "rev-vdW-DF2": -0.18, "optB88-vdW": -0.58, "HSE06-D3(BJ)": -0.41, "ωB97M-V": -0.5, "spread": "0.40 eV (121%)"}, "desorption_barrier_of_the_by_product_eV": "The products lie under 0.1 eV higher apart than where the path ended, which may be a strained state.", "vibrations": "calculated and estimated", "log10_prefactor_per_second_at_250_C": 10.0, "notes_on_the_results": {"doubts": ["Other bonds changed too, or an inhibitor was pushed up, and the energies include that."]}}, "other_reactions": [{"equation": "O–[C₅H₁₃O₂Si]* + HfCp(NMe₂)₃ → O–Hf(C₅H₅)(NMe₂)₂* + [C₅H₁₃O₂Si]NMe₂*, where the inhibitor's group is in square brackets", "doubts": ["Its way in between the inhibitors wasn't followed all the way from the gas, and may have a higher point.", "Some of these results are doubtful; see the notes after them."], "r²SCAN+rVV10": {"reaction_energy_eV": -0.05}, "notes_on_the_results": {"doubts": ["At 250 °C its product mostly falls back.", "Its saddle wasn't followed down to the reactants and the products.", "Other bonds changed too, or an inhibitor was pushed up, and the energies include that."]}}]}}, "comparison": {"about": "These are calculated steps on ideal slabs, and no forecast of whether or where a film grows, even where the methods agree. A rule that we built on such steps called 22 of 50 published cases of selective deposition rightly (44%), where always saying “no selectivity” gets 25. What follows comes from the same states as the rates above. The precursor's uptake is how often an empty site gains it for at least a second. Where the bound molecule stays that long, every collision is assumed to count, less any that a calculated saddle before that state turns back. Otherwise it's the collisions times the chance of its likeliest reaction that leaves its central atom there. It has a range where a product can fall back or carry that atom off, or where the whole molecule, if it ignored its neighbours, would fill most sites but leaves within a second, as the further step that uses that state up takes a second or no time. Where r²SCAN+rVV10 has a by-product leave within that second, its calculated exit is the further step, and gives no range. By our own criterion the inhibitor stays where a lone molecule takes the layer's form within 100 s at 100 Pa, and then can't return to the gas within a second. A form that loses an H to a metal, or an acidic one to a bare metallic nitride's N or a metal's adsorbed O (whose hop to the metal is assumed), stays instead unless it's over 0.2 eV uphill in free energy, with that H adsorbed or gone as H₂ at 0.1 Pa, and always where we lack the H's energy. The layer is then taken to be complete, unless heat removes one of its molecules, or takes one over the top of a scission on a metal (other than a β hydrogen's), within a second, which may only thin it, and the precursor then has no rate. Nor has it where a form that wouldn't last crosses such a top, or loses one of two fragments other than H, sooner than it returns to the gas. Otherwise, where no form stays the surface is taken to be clean, though a few molecules may still break there, and where only another form does, whose layer wasn't calculated, the precursor has no rate. A layer is full by our own cut-off on what a further molecule gains, and a missing molecule's site is as it was before the inhibitor came. Further bonds, cross-links and reactions of a molecule's leftover ligands are left out, and only a few sorts of loss were searched. A form that has given off a by-product is assumed not to return, though on a hydroxylated oxide it might, by taking a neighbouring OH's proton.", "the_inhibitor's_fate": {"Cu(111)": {"r²SCAN+rVV10": ["doesn't stay", "doesn't stay", "doesn't stay"], "rev-vdW-DF2": ["doesn't stay", "doesn't stay", "doesn't stay"], "optB88-vdW": ["doesn't stay", "doesn't stay", "doesn't stay"]}, "HfO₂": {"r²SCAN+rVV10": ["stays", "thins or decomposes", "thins or decomposes"], "rev-vdW-DF2": ["thins or decomposes", "thins or decomposes", "thins or decomposes"], "optB88-vdW": ["stays", "thins or decomposes", "thins or decomposes"], "HSE06-D3(BJ)": ["stays", "thins or decomposes", "thins or decomposes"], "ωB97M-V": ["stays", "stays", "thins or decomposes"]}}, "log10_of_the_precursor's_uptake_on_Cu(111)_over_that_on_HfO₂": {"without the inhibitor": {"r²SCAN+rVV10": [0.0, -0.1, -0.8], "rev-vdW-DF2": [-1.6, -2.5, -2.8], "optB88-vdW": [-0.1, -0.8, -1.6], "spread": [1.6, 2.4, 2.0]}}, "at_250_C": {"the inhibitor": "By r²SCAN+rVV10, on Cu(111) the inhibitor doesn't stay, and on HfO₂ it thins or decomposes. On HfO₂ heat removes a better-held molecule of the layer in very roughly 10^-1 s (C₅H₁₃O₃Si* + H* → C₅H₁₄O₃Si, +2.2 eV), which may only thin it, as it's crowded. What that leaves can differ from the calculated gap. On HfO₂ H₂O removes a better-held molecule of the layer in about 10^0 s (C₅H₁₃O₃Si* + H₂O → C₅H₁₄O₃Si + OH*, +0.9 eV), which may only thin it, as it's crowded. What that leaves can differ from the calculated gap. By ωB97M-V, on HfO₂ it stays.", "without the inhibitor": "By r²SCAN+rVV10, on Cu(111) the precursor is taken up by reacting (HfCp(NMe₂)₃ → C₁₁H₂₂HfN₃* + H*, by C–H scission), at about 10^4 s⁻¹. On Cu(111) that holds only if the H that it loses doesn't return, which is unlikely unless it reacts further, as the step is uphill in free energy even with that H gone as H₂. On HfO₂ the precursor is taken up by reacting (O–H* + HfCp(NMe₂)₃ → O–Hf(C₅H₅)(NMe₂)₂* + HNMe₂), at about 10^4 s⁻¹. Its calculated uptake is within tenfold on the two by r²SCAN+rVV10 and optB88-vdW, but at least tenfold faster on HfO₂ by rev-vdW-DF2. It's over 1 s⁻¹ on both by all 3 methods."}}}